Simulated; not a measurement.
{"formula": "Gd3Ag2Al7", "space_group": "R-3m", "property": "electric field gradients and quadrupole couplings", "method": {"name": "r²SCAN", "program": "dft", "known_error": "In our tests on 74 crystals, none a known magnet or with a U, 83 quadrupole couplings lay typically 10% from the measured ones, but small ones can be far off, and in four salts with nearly degenerate d orbitals Fe's Mössbauer splittings were mostly 1.6 to 3 times too large."}, "notes": ["The gradients are for atoms at rest. Vzz is the tensor's principal value of largest size. A coupling is the size of eQVzz/h, for the isotope's tabulated quadrupole moment Q (Stone, IAEA, INDC(NDS)-0833, 2021). A site's number counts its element's sites in the structure's order.", "Spin–orbit coupling is left out, which can move the gradients at and beside Gd. In our tests it moved some heavy elements' by next to nothing, and Bi's in Bi₂Se₃ by over half.", "The gradient at Gd1 and Gd2 is less sure than the known error says: in our tests on three metals, Gd's was 0.4 to 1.6 times the measured one.", "The gradients are those of the magnetic state, whose order, uneven filling of the orbitals or slight distortion can give a site a gradient or an asymmetry that the structure's symmetry forbids. Where it makes a site's atoms differ, the largest is given. An NQR line leaves out the hyperfine field of that order, which would split it.", "The remaining notes are on the crystal's structure and ground state.", "r²SCAN can choose the wrong magnetic order in a metal."], "caution": "Some of these results are doubtful; see the notes after them.", "structure": {"cell": {"a": 5.564, "c": 26.307}, "sites": [["Gd", "3a", 0, 0, 0], ["Gd", "6c", 0, 0, 0.1425], ["Ag", "6c", 0, 0, 0.3356], ["Al", "3b", 0, 0, 0.5], ["Al", "18h", 0.1632, 0.8368, 0.2504]], "relaxed_in": "r²SCAN", "starting_structure": "a measured one from the Crystallography Open Database"}, "values": {"sites": {"Gd1": {"Vzz_1e21_V_per_m2": 3.47, "asymmetry": 0.0, "isotope": "155Gd", "quadrupole_coupling_size_MHz": 106, "highest_NQR_line_MHz": 53.2}, "Gd2": {"Vzz_1e21_V_per_m2": 0.86, "asymmetry": 0.0, "isotope": "155Gd", "quadrupole_coupling_size_MHz": 26.5, "highest_NQR_line_MHz": 13.2}, "Ag": {"Vzz_1e21_V_per_m2": -2.94, "asymmetry": 0.0}, "Al1": {"Vzz_1e21_V_per_m2": 0.89, "asymmetry": 0.0, "Vzz_axis": "along c", "isotope": "27Al", "quadrupole_coupling_size_MHz": 3.15, "highest_NQR_line_MHz": 0.945}, "Al2": {"Vzz_1e21_V_per_m2": 0.95, "asymmetry": 0.02, "Vzz_axis": "at 68° to its shortest bond (to Ag)", "isotope": "27Al", "quadrupole_coupling_size_MHz": 3.36, "highest_NQR_line_MHz": 1.01}}}, "ground_state": {"method": "r²SCAN", "program": "dft", "energy_above_hull_meV_per_atom": 0, "magnetic_order": "ferromagnetic", "kind_of_order_is_decided_in_this_method": false}, "notes_on_the_results": {"notes": ["By Löwdin's projections, Al1's p orbital along the axis of Vzz holds 0.66 electrons, and the two across it 0.79 each on average; Al2's p orbital along the axis of Vzz holds 0.70 electrons, and the two across it 0.86 each on average. These counts move charge from anions to cations, so they compare only between sites with like neighbours, and to about 0.03 electron. In our tests an imbalance of under 0.2 electron followed the gradient poorly.", "At Gd1, Gd2 and Ag, a coarser mesh of k-points may change the gradient by up to a quarter, or by 0.04 × 10²¹ V/m² where it is small.", "The remaining notes are on the crystal's structure and ground state.", "The magnetic order is undecided, since the lowest states are too close to rank with confidence."]}, "run_times": {"this_property": ["r²SCAN single point with electric field gradients, 2 runs (12 atoms, spin-polarised): 18 s (392 k-points) and 32 s (864 k-points) on 16 vCPUs (AMD EPYC).", "r²SCAN single point (12 atoms, 392 k-points, spin-polarised): 20 s on 16 vCPUs (AMD EPYC).", "Together these used 19 vCPU-minutes."]}}